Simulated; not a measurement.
{"formula": "K5Na(S2O6)2Cl2", "space_group": "P4/mnc", "property": "band gap", "method": {"name": "HSE06, without phonons or spin–orbit coupling, but for the values that name the coupling", "program": "dft"}, "values": {"band_gap_eV": 7.12, "gap_type": "direct", "valence_top_at": "Γ", "conduction_bottom_at": "Γ", "least_direct_gap_eV": 7.12, "band_gap_with_spin_orbit_eV": 7.09}, "structure": {"cell": {"a": 8.511, "c": 11.563}, "sites": [["K", "2a", 0, 0, 0], ["K", "8g", 0.1843, 0.6843, 0.25], ["Na", "2b", 0, 0, 0.5], ["S", "8h", 0.1039, 0.4288, 0], ["Cl", "4e", 0, 0, 0.2644], ["O", "8h", 0.2299, 0.5451, 0], ["O", "16i", 0.0926, 0.3355, 0.1058]], "relaxed_in": "r²SCAN", "starting_structure": "a calculated one from the Materials Project"}, "ground_state": {"method": "r²SCAN", "program": "dft", "energy_above_hull_meV_per_atom": 18, "band_gap_eV": 6.26, "magnetic_order": "none"}, "notes_on_the_results": {"notes": ["The gap with spin–orbit coupling is HSE06's, less the 0.03 eV that the coupling takes from the gap in r²SCAN on this structure."], "on_the_method": {"known_error": "In our tests on 19 crystals other than halides to which it gave over 6 eV, HSE06 missed the measured gap, mostly an edge of absorption, by 0.65 eV on average, and was usually too narrow."}}, "run_times": {"this_property": ["HSE06 single point with band energies (48 atoms, 8 k-points, bands at 6 k-points): 40 s on 32 vCPUs (AMD EPYC).", "r²SCAN+SOC single point with band energies (48 atoms, 18 k-points, with a search for the band edges over many further k-points): 39 s on 16 vCPUs (AMD EPYC).", "Together these used 32 vCPU-minutes.", "Of these, the runs added for a study of the band edges with spin–orbit coupling (methods run: r²SCAN+SOC) used 10 vCPU-minutes.", "A calculation may also rest on runs that weren't added for it."]}}